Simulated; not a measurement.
{"formula": "Tm", "space_group": "P6_3/mmc", "property": "relaxed structure and ground state", "method": {"name": "PBE0", "program": "our DFT code", "in_general": "The crystal is relaxed with density functional theory in our DFT code, a plane-wave PAW code, using PBE0, a hybrid functional with a quarter of exact exchange, with spin. DFT starts from a learned potential's guess (PET-MAD or PET-OMat) where that lies near the starting structure, and from the starting structure too where the guess goes far. A few collinear magnetic orders are tried wherever a moment survives, and the relaxation keeps the starting symmetry unless such an order lowers it. All this is at 0 K, for perfectly ordered crystals, without zero-point energy, spin–orbit coupling, a Hubbard U or long-range dispersion forces. Here r²SCAN relaxes each crystal first and searches its magnetic orders. PBE0 then relaxes it again on a coarser k-mesh, and its energy is corrected to the usual mesh by the change that r²SCAN shows between the two. In HSE06, where we tested it, that leaves an error of about 2 meV per atom in an insulator, and up to 20 in a metal. Where both functionals give a crystal no moments and a gap of over 0.15 eV, and r²SCAN shows that the coarser mesh displaces its structure, that is corrected in the same way.", "caveats": ["Holding 4f in the core can leave false steps in formation energy against La and Lu, which keep it in the valence. We haven't measured them in PBE0. A frozen 4f shell overstates the lanthanides' contraction. In our r²SCAN tests against measured cells, insulators' volumes were typically 2% too large with Pr or Nd and 1 to 2% too small with Dy to Tm, against 0.5% too large with Y, La or Lu.", "Our PAW files hold the 4f electrons of Tm in the core, as those of a trivalent ion, so its 4f moments and levels are left out unless a method treats that shell by name."]}, "notes": ["Tm is calculated as trivalent, with its 4f electrons held in the core, so their moment and levels are left out. Its PAW file is pslibrary's, regenerated by Quantum ESPRESSO 7.5's atomic code with an added f projector that was set by agreement with VASP.", "Holding 4f in the core can leave false steps in formation energy against La and Lu, which keep it in the valence. We haven't measured them in PBE0. A frozen 4f shell overstates the lanthanides' contraction. In our r²SCAN tests against measured cells, insulators' volumes were typically 2% too large with Pr or Nd and 1 to 2% too small with Dy to Tm, against 0.5% too large with Y, La or Lu.", "PBE0 began from r²SCAN's result, and ran on a coarser k-mesh. Its energy is corrected to the usual mesh by the change that r²SCAN shows between the two, which in a metal leaves it uncertain by 5 to 20 meV per atom."], "caution": "Some of these results are doubtful; see the notes after them.", "values": {"volume_Å3_per_atom": 31.19, "density_g_per_cm3": 9.0, "formation_energy_eV_per_atom": 0.0, "band_gap_eV": 0.0, "magnetic_order_without_4f_moments": "ferromagnetic", "net_spin_moment_without_4f_moments_μB_per_formula_unit": 0.68, "largest_atomic_spin_moment_without_4f_moments_μB": 0.38}, "structure": {"cell": {"a": 3.55, "c": 5.715}, "sites": [["Tm", "2c", "1/3", "2/3", 0.25]], "relaxed_in": "PBE0", "starting_structure": "a measured one from the Crystallography Open Database", "before_relaxation": {"space_group": "P6_3/mmc", "cell": {"a": 3.543, "c": 5.571}, "sites": [["Tm", "2c", "1/3", "2/3", 0.25]]}}, "measured": ["Measured at an unlisted temperature: a = 3.543 Å and c = 5.571 Å (Harris and Raynor, Journal of the Less-Common Metals 17, 336, 1969; COD 1540058). The relaxed volume is 3.0% larger."], "notes_on_the_results": {"notes": ["Relaxed Tm: space group P6_3/mmc, 2 atoms in the primitive cell, 31.19 Å³ per atom, 9.00 g/cm³", "Neighbours: Tm has 12 Tm (6 at 3.52 and 6 at 3.55 Å) [anticuboctahedron].", "Formation energy: 0.000 eV per atom, from hcp Tm (space group P6_3/mmc, with weak ferromagnetic 5d moments in PBE0).", "Magnetism: ferromagnetic, with a net moment of 0.68 μB per formula unit (μ₀M = 0.254 T). The moments within atomic spheres, whose radii are about 0.4 of each atom's shortest bond and so grow with it, are Tm 0.38 μB. Tm's 4f moment is left out, since its 4f electrons are held in the core. r²SCAN searched the magnetic orders from seven collinear starts, and its best with opposed spins was then relaxed in PBE0 too. In PBE0 that lies 23 meV per Tm above parallel spins, give or take 20 on these k-meshes. In r²SCAN itself, the best order with opposed spins lies 8.6 meV per Tm above parallel spins.", "The d or f electrons can settle in several states. Started with a U on them, they end 70 meV per atom lower than from the usual start, which can lose such weak moments, before PBE0 moves any atom, and that state is given. The U itself isn't in the result. In a magnetic alloy or element, PBE0 has several states of the d orbitals, and one of lower symmetry may lie below this one. In our tests in HSE06 one did in four of eight such metals, by 0.04 to 0.21 eV per atom. Opposed spins can themselves lower the symmetry and reach such a state, so the difference between the two orders may be off by as much.", "r²SCAN had relaxed the crystal to 30.49 Å³ per atom.", "Band gap (PBE0): none, so it is a metal."], "on_the_method": {"caveats": ["The U itself isn't in the result. In a magnetic alloy or element, PBE0 has several states of the d orbitals, and one of lower symmetry may lie below this one. In our tests in HSE06 one did in four of eight such metals, by 0.04 to 0.21 eV per atom. Opposed spins can themselves lower the symmetry and reach such a state, so the difference between the two orders may be off by as much."]}}, "run_times": {"this_calculation": ["Our DFT code, r²SCAN single point (2 atoms, 196 k-points, spin-polarised): 8 s on 4 vCPUs (Intel Xeon).", "Our DFT code, r²SCAN single point, 17 runs: from 3 s (2 atoms, 1,152 k-points, light settings) to 73 s (4 atoms, 576 k-points, spin-polarised, light settings) on 16 vCPUs (Intel Xeon), summing to 9.2 min.", "Our DFT code, r²SCAN relaxation, 6 runs (spin-polarised): from 26 s (4 atoms, 484 k-points, 6 steps) to 1.8 min (2 atoms, 1,764 k-points, 6 steps) on 16 vCPUs (Intel Xeon), summing to 6.2 min.", "Our DFT code, PBE0 single point, 5 runs (spin-polarised): from 5.1 min (2 atoms, 968 k-points) to 22 min (4 atoms, 484 k-points) on 16 vCPUs (Intel Xeon), summing to 54 min.", "Our DFT code, PBE0 relaxation, 2 runs (spin-polarised, 4 steps): 15 min (2 atoms, 968 k-points) and 41 min (4 atoms, 484 k-points) on 16 vCPUs (Intel Xeon).", "Together these used 33 vCPU-hours."]}}